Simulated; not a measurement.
{"formula": "SrCd2F6", "space_group": "P-31m", "property": "effective masses", "method": {"name": "r²SCAN without spin–orbit coupling or phonons, as the bare bands' conductivity masses, averaged over each edge's carriers at 300 K", "program": "The DFT code and BoltzTraP2 26.3.1", "known_error": "We have no test on bands as narrow as its holes', whose masses depend strongly on the functional, and whose real carriers often hop as small polarons, while in our tests the electrons' masses of 12 semiconductors were 8% off HSE06's."}, "notes": ["A carrier's mass is the harmonic mean over directions.", "The distance to the next band is the least at one k-point, among the states within 0.1 eV of the edge.", "Coordinates of k are in the reciprocal axes of the conventional cell.", "The remaining notes are on the crystal's structure and ground state.", "The gap of a halide in r²SCAN is typically 25 to 35% too narrow, by our tests."], "values": {"electron_mass_mₑ": 0.56, "electron_masses_by_direction_mₑ": {"in the ab plane": 0.54, "along c": 0.62}, "electron_density_of_states_mass_mₑ": 0.56, "effective_density_of_conduction_states_at_300_K_per_cm3": 1.1e+19, "conduction_bottom_at": "Γ", "distance_to_the_next_conduction_band_eV": 4.39, "hole_mass_mₑ": 5.4, "hole_masses_by_direction_mₑ": {"in the ab plane": 4.2, "along c": 13}, "hole_density_of_states_mass_mₑ": 7.8, "effective_density_of_valence_states_at_300_K_per_cm3": 5.4e+20, "valence_top_at": "near k = (0.66, −0.33, 0.11)", "distance_to_the_next_valence_band_eV": 0.0}, "structure": {"cell": {"a": 5.825, "c": 5.083}, "sites": [["Sr", "1a", 0, 0, 0], ["Cd", "2d", "1/3", "2/3", 0.5], ["F", "6k", 0.345, 0, 0.2718]], "relaxed_in": "r²SCAN", "starting_structure": "a calculated one from the Alexandria database"}, "ground_state": {"method": "r²SCAN", "program": "dft", "energy_above_hull_meV_per_atom": 77, "magnetic_order": "none"}, "run_times": {"this_property": ["r²SCAN single point with band energies, 3 runs (9 atoms, 80 k-points): from 3 s (bands at 1 k-point) to 14 s (bands at 37 k-points) on 4 vCPUs (Intel Xeon), summing to 23 s.", "r²SCAN single point with band energies, 3 runs (9 atoms, 80 k-points): from 5 s (bands at 195 k-points) to 23 s (bands at 320 k-points) on 16 vCPUs (Intel Xeon), summing to 41 s.", "BoltzTraP2, band interpolation and Boltzmann transport (9 atoms, 5 bands, 244 irreducible k-points): 6 s on 4 vCPUs (AMD EPYC).", "Together these used 13 vCPU-minutes."]}}